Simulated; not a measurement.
{"formula": "CeInGa2I6", "space_group": "R3", "property": "band gap", "method": {"name": "HSE06, without phonons or spin–orbit coupling", "program": "dft", "known_error": "We have no test on such magnets, and in our tests on 44 magnetic insulators of 3d metals HSE06 missed the measured gap by 0.7 eV on average."}, "notes": ["The least direct gap is taken within one spin.", "Spin–orbit coupling, which is left out, may narrow this gap.", "In our tests on 207 iodides, it took 0.2 eV off the gap in the median, and up to 0.5.", "Coordinates of k are in the reciprocal axes of the conventional cell.", "The remaining notes are on the crystal's structure and ground state.", "r²SCAN+U can choose the wrong magnetic order, or give one to a crystal that really has none."], "caution": "The crystal's structure or ground state is in some doubt; see the notes after the results.", "structure": {"cell": {"a": 8.233, "c": 22.56}, "sites": [["Ce", "3a", 0, 0, 0], ["In", "3a", 0, 0, 0.4925], ["Ga", "3a", 0, 0, 0.186], ["Ga", "3a", 0, 0, 0.6794], ["I", "9b", 0.0166, 0.3346, 0.5934], ["I", "9b", 0.0484, 0.6946, 0.7558]], "relaxed_in": "r²SCAN+U (U = 1 eV on Ce)", "starting_structure": "a calculated one from the Alexandria database"}, "values": {"band_gap_eV": 2.7, "gap_type": "between opposite spins", "valence_top_at": "Γ", "conduction_bottom_at": "zone-boundary point k = (0.5, 0, 0.5)", "least_direct_gap_eV": 2.87, "least_direct_gap_at": "Γ", "band_gap_with_spin_orbit_eV": null, "sizes_of_the_largest_moments_within_atomic_spheres_μB": {"Ce": 1.01}}, "ground_state": {"method": "r²SCAN+U", "program": "dft", "energy_above_hull_meV_per_atom": 85, "band_gap_eV": 1.46, "band_gap_with_spin_orbit_eV": 1.4, "magnetic_order": "ferromagnetic", "kind_of_order_is_decided_in_this_method": false}, "notes_on_the_results": {"notes": ["The valence top is in the minority spin, and the conduction bottom in the other.", "HSE06 with spin–orbit coupling isn't set up here for magnets. The change that the coupling makes in r²SCAN+U would leave a gap of 2.64 eV, but what it does to this partly filled shell there needn't hold in HSE06.", "The remaining notes are on the crystal's structure and ground state.", "The magnetic order is undecided, since the lowest states are too close to rank with confidence. The spins lie 8.2 Å or more apart and hardly couple, so they would be paramagnetic at all but the lowest temperatures."]}, "run_times": {"this_property": ["HSE06 single point with band energies (10 atoms, 16 k-points, bands at 2 k-points, spin-polarised): 2.4 min on 16 vCPUs (AMD EPYC)."]}}